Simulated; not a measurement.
{"formula": "SrLaZn10", "space_group": "Pmmm", "property": "surface energy and work function", "of": {"face": "(0 1 1)", "terminations": ["half a plane of Zn, with 4 Zn at 0.78 Å beneath it as cut", "half a plane of Zn, with SrLaZn2 at 1.56 Å beneath it as cut"]}, "method": {"name": "r²SCAN on a slab", "program": "dft", "known_error": "In our r²SCAN tests, work functions were 0.2 eV too low on average and up to 0.7 (37 faces of 16 crystals), and five elements' mean surface energies within 21% of measurement; compounds' are untested."}, "notes": ["The surface stress is rough: in our test on one face of a metal, it went from 0.8 to 1.9 N/m with the mesh and the thickness.", "The cut leaves half of one plane on each side, and a face that ends in a whole plane can have very different values.", "The slab's two sides differ, so its energy and stress are their means, and any pair of numbers is in the order of the terminations.", "The slab is bare and stoichiometric. A learned potential (PET-OMat) chose its cut and starting positions, from which r²SCAN relaxed it, with its middle held. A reconstruction may have been missed, and no other thickness was tried."], "values": {"mean_surface_energy_J_per_m2": 1.1, "work_function_eV": [4.23, 3.35], "mean_tensile_surface_stress_averaged_over_directions_N_per_m": 0.5, "outer_atoms_move_out_from_slab_middle_A": [{"Zn": -0.21}, {"Zn": -0.25}]}, "structure": {"cell": {"a": 4.202, "b": 5.459, "c": 9.427}, "sites": [["Sr", "1a", 0, 0, 0], ["La", "1g", 0, 0.5, 0.5], ["Zn", "1d", 0.5, 0, 0.5], ["Zn", "1f", 0.5, 0.5, 0], ["Zn", "2q", 0, 0, 0.3311], ["Zn", "2r", 0, 0.5, 0.1643], ["Zn", "4v", 0.5, 0.2544, 0.2554]], "relaxed_in": "r²SCAN", "starting_structure": "a calculated one from the Alexandria database", "slab": {"atoms": 36, "thickness_A": 14.2, "surface_cell": {"a": 4.2, "b": 10.89, "gamma": 90.0}}}, "ground_state": {"method": "r²SCAN", "program": "dft", "energy_above_hull_meV_per_atom": 10, "magnetic_order": "none"}, "notes_on_the_results": {"notes": ["The cut breaks 28.4 Zn–Zn (2.62 to 3.18 Å), 15.3 La–Zn (3.16 to 3.44 Å) and 13.1 Sr–Zn (3.14 to 3.48 Å) bonds per nm², for the two new faces together.", "Another cut of this face gives 1.01 J/m², as the mean of its two sides."]}, "run_times": {"this_property": ["The learned potential PET-OMat, first guess at the structure, which DFT may not use (12 atoms): 15 s on 4 vCPUs (AMD EPYC).", "The learned potential PET-OMat, screening and relaxations of candidate slabs, 3 runs (at most 112 atoms): from 59 s (1 face) to 4.7 min (13 faces) on 16 vCPUs (AMD EPYC), summing to 6.7 min.", "r²SCAN relaxation in a fixed cell, 6 runs (cell with vacuum): from 35 s (24 atoms, 36 k-points, 5 steps) to 97 s (36 atoms, 36 k-points, 7 steps) on 16 vCPUs (AMD EPYC), summing to 6.5 min.", "r²SCAN single point, 11 runs: from 17 s (12 atoms, 910 k-points) to 78 s (36 atoms, 65 k-points, cell with vacuum) on 16 vCPUs (AMD EPYC), summing to 7.7 min.", "Together these used 5.6 vCPU-hours.", "These runs were for 6 cuts of its faces together."]}}